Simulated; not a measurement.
{"formula": "CsH3P2O7·H2O", "space_group": "P-1", "property": "dielectric response", "method": {"name": "r²SCAN perturbation theory, at 0 K", "program": "dft"}, "notes": ["Any group that turns in the real crystal, and would add to the static permittivity, is held here in one orientation.", "The indices and the reflectance, at normal incidence, hold well below the gap and above the vibrations, and the polarisability is by Clausius and Mossotti's relation. A single permittivity is a mean over directions, and the single index and the reflectance follow from the mean electronic permittivity. The principal indices are listed lowest first, and the birefringence is their spread.", "Tensors have x along a and y in the plane of a and b, and a Born tensor is that of the atom at its site's listed position, with a row for each direction of the field. An element's sites are numbered in the structure's order.", "The listed frequencies are harmonic, at Γ and transverse, with each degenerate set given once. Stability away from Γ wasn't calculated.", "The remaining notes are on the crystal's structure and ground state.", "The gap in r²SCAN is typically 20 to 30% too narrow, by our tests."], "caution": "Some of these results are doubtful; see the notes after them.", "values": {"static_permittivity": 6.08, "electronic_permittivity": 2.28, "ionic_permittivity": 3.79, "refractive_index": 1.51, "principal_refractive_indices": [1.493, 1.517, 1.523], "birefringence": 0.03, "reflectance_below_the_gap": 0.041, "electronic_polarisability_Å3_per_formula_unit": 14.1, "static_permittivity_tensor": [[7.49, 0.01, -0.02], [0.01, 6.12, 0.1], [-0.02, 0.1, 4.63]], "electronic_permittivity_tensor": [[2.3, -0.01, -0.03], [-0.01, 2.31, 0.01], [-0.03, 0.01, 2.24]], "born_charges_e": [{"site": "Cs", "mean": 1.33, "tensor": [[1.3, -0.06, -0.01], [-0.06, 1.31, -0.04], [0.01, 0, 1.4]]}, {"site": "H1", "mean": 0.96, "tensor": [[2.02, 0.72, -0.36], [0.46, 0.49, -0.08], [-0.21, -0.06, 0.36]]}, {"site": "H2", "mean": 0.8, "tensor": [[0.34, -0.07, -0.1], [-0.19, 0.83, 0.95], [-0.17, 0.48, 1.25]]}, {"site": "H3", "mean": 0.94, "tensor": [[0.37, -0.12, 0.03], [-0.31, 2.1, -0.28], [0.11, -0.59, 0.35]]}, {"site": "H4", "mean": 0.45, "tensor": [[0.43, 0.08, 0], [0.09, 0.51, -0.04], [-0.02, -0.04, 0.42]]}, {"site": "H5", "mean": 0.5, "tensor": [[0.45, -0.07, -0.15], [-0.05, 0.38, 0.13], [-0.16, 0.18, 0.65]]}, {"site": "P1", "mean": 3.32, "tensor": [[3.7, -0.17, 0.05], [-0.08, 3.13, -0.27], [-0.11, 0.13, 3.14]]}, {"site": "P2", "mean": 3.39, "tensor": [[3.71, -0.21, 0.15], [0.13, 3.52, -0.14], [0.17, -0.06, 2.92]]}, {"site": "O1", "mean": -1.57, "tensor": [[-2.08, 0.03, 0.61], [0.04, -1.21, -0.22], [0.4, -0.28, -1.41]]}, {"site": "O2", "mean": -1.41, "tensor": [[-0.96, -0.22, 0.04], [-0.13, -2.01, -0.55], [0.09, -0.42, -1.26]]}, {"site": "O3", "mean": -1.49, "tensor": [[-1.02, -0.08, 0.19], [-0.03, -2.07, 0.6], [0.15, 0.69, -1.37]]}, {"site": "O4", "mean": -1.58, "tensor": [[-1.06, 0.07, 0.07], [0.11, -1.91, 0.54], [0.15, 0.48, -1.76]]}, {"site": "O5", "mean": -1.49, "tensor": [[-2.14, -0.55, -0.43], [-0.37, -1.0, -0.11], [-0.3, -0.12, -1.33]]}, {"site": "O6", "mean": -0.94, "tensor": [[-0.98, 0.01, 0.06], [-0.01, -0.88, -0.03], [0.05, -0.05, -0.97]]}, {"site": "O7", "mean": -1.51, "tensor": [[-1.08, 0.1, 0.02], [-0.02, -2.14, -0.45], [0.02, -0.26, -1.33]]}, {"site": "O8", "mean": -1.71, "tensor": [[-3.01, 0.54, -0.19], [0.43, -1.06, -0.04], [-0.17, -0.08, -1.07]]}], "infrared_active_frequencies_cm-1": [50, 60, 73, 92, 96, 103, 116, 151, 157, 182, 200, 251, 273, 313, 379, 390, 396, 426, 477, 502, 517, 527, 532, 585, 650, 702, 858, 919, 939, 964, 985, 1012, 1042, 1097, 1162, 1198, 1295, 1302, 1334, 1674, 2320, 2426, 2830, 3613, 3732], "permittivity_that_each_adds": [0.64, 0.53, 0.44, 0.09, 0.15, 0.04, 0.0, 0.06, 0.07, 0.06, 0.04, 0.25, 0.01, 0.14, 0.09, 0.1, 0.08, 0.03, 0.12, 0.06, 0.04, 0.01, 0.02, 0.05, 0.05, 0.02, 0.0, 0.14, 0.01, 0.02, 0.02, 0.02, 0.06, 0.04, 0.05, 0.05, 0.02, 0.0, 0.0, 0.01, 0.07, 0.07, 0.03, 0.0, 0.0], "other_optical_frequencies_cm-1": [37, 46, 50, 61, 75, 90, 92, 100, 108, 127, 143, 156, 166, 198, 227, 297, 310, 376, 380, 392, 438, 473, 488, 501, 517, 547, 570, 642, 711, 896, 905, 947, 964, 996, 1015, 1049, 1082, 1181, 1200, 1292, 1301, 1328, 1675, 2306, 2407, 2793, 3616, 3733], "highest_polar_longitudinal_frequency_cm-1": 3738}, "structure": {"cell": {"a": 6.827, "b": 7.823, "c": 8.179, "alpha": 74.84, "beta": 69.09, "gamma": 88.64}, "sites": [["Cs", "2i", 0.1366, 0.3173, 0.1563], ["H", "2i", 0.1793, 0.7867, 0.1537], ["H", "2i", 0.2547, 0.0418, 0.5257], ["H", "2i", 0.2692, 0.5681, 0.4688], ["H", "2i", 0.3914, 0.7678, 0.8199], ["H", "2i", 0.4484, 0.6305, 0.7143], ["P", "2i", 0.2123, 0.2485, 0.6685], ["P", "2i", 0.3832, 0.8437, 0.2922], ["O", "2i", 0.024, 0.2974, 0.8067], ["O", "2i", 0.1657, 0.0627, 0.6469], ["O", "2i", 0.2404, 0.7002, 0.4613], ["O", "2i", 0.3086, 0.3813, 0.4857], ["O", "2i", 0.3274, 0.8459, 0.1247], ["O", "2i", 0.3531, 0.6464, 0.8294], ["O", "2i", 0.379, 0.0184, 0.3338], ["O", "2i", 0.3847, 0.2204, 0.7665]], "relaxed_in": "r²SCAN", "starting_structure": "a calculated one from the Materials Project"}, "ground_state": {"method": "r²SCAN", "program": "dft", "energy_above_hull_meV_per_atom": 20, "magnetic_order": "none"}, "notes_on_the_results": {"notes": ["Of the 3.79 that the ions add to the mean permittivity, 0.64 comes from the vibration at 50 cm⁻¹ (kinetic energy 52% Cs, 32% O and 15% P), 0.53 from that at 60 cm⁻¹ (52% Cs, 35% O and 12% P) and 0.44 from that at 73 cm⁻¹ (54% Cs, 31% O and 14% P). The polar vibrations' mean frequency, weighted by what each adds and taken over inverse squares, is 85 cm⁻¹.", "The lowest optical vibration's kinetic energy is 47% Cs, 37% O and 15% P, and the highest one's 94% H.", "A proton lies in a short hydrogen bond, which harmonic vibrations describe poorly.", "The structure's symmetry forbids piezoelectricity.", "The remaining notes are on the crystal's structure and ground state.", "The crystal lies 20 meV per atom above another structure of this formula, one from the Materials Project in space group P2_1/c."], "on_the_method": {"known_error": "In our tests against measurements, in r²SCAN, electronic permittivities of main-group and closed-shell compounds were typically 4% too high (65 crystals), and static ones under 20 were 4% off (85, mostly measured at room temperature), but no tested crystal was molecular or hydrogen-bonded."}}, "run_times": {"this_property": ["r²SCAN DFPT Γ-point phonons, permittivity and Born charges with their ground state (32 atoms, 36 k-points, further k-points of its own for the field's response): 2.1 min on 16 vCPUs (Intel Xeon)."]}}